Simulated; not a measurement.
{"material": "amorphous SiO₂/largely crystalline HfO₂ with an oxide layer of 50% Be and 50% Ho, at 10.9×10¹⁴ cations/cm²", "family": "thinner and thicker dipole layers between amorphous silica and largely crystalline hafnia", "design": {"dopant": "Ho", "codopant": "Be", "share": 50, "cations": 12}, "added_cations_1e14_per_cm2": {"Be": 5.44, "Ho": 5.44}, "method": "Learned potentials made this structure. NEP89 quenched the two films, and PET-MAD relaxed them, and then, with every mass set to 25 u, melted the middle of the stack at 5000 K, held it at 3200 K for 4.5 ps, cooled it to 1400 K in 9 ps and then to 100 K, and relaxed it. r²SCAN in our DFT code at 500 eV (PAW, Γ point, dipole correction) then relaxed it for up to 12 steps, towards 0.12 eV/Å. Atoms tagged 0 stayed where the potentials put them, and those tagged 2 moved as one body. The undoped stacks' and crystalline oxides' values were calculated beforehand in our DFT code, with the same PAW files. A threshold shift is the vacuum step of a blank, which is the same stack with a layer of HfO₂, less this stack's. The learned potential is poor for open 4f shells, so it melted Y in place of Ho, and only the DFT relaxation tells the two apart. There Ho is trivalent, with its 4f electrons held in the core, so their levels are left out of the gap. The blank's layer has as many cations as this one. What HSE06 adds to the blank is taken from a blank with eight. No cell was tested for whether bonds still join the silica to the hafnia.", "check_against_measurements": "At this dose the method failed its check. With La, Al and Y, mean shifts from the blank were 0.37 V off, where predicting no shift gives 0.29, though the three came out in the measured order. From the stack with no layer, which wasn't the check's zero, they were 0.20 V off. The measured values were interpolated or scaled from other doses, and the other elements and quantities are unchecked at this one. No measured shift was compared for Be. No measured shift was compared for Ho.", "limits": "There is no silicon channel, gate metal or fixed charge, and the layer was put at the interface by hand. The potentials have no explicit long-range electrostatics. PET-MAD's energies favour large dipoles more than r²SCAN's do, so it probably exaggerates differences between layers. The slab's free faces can set its gap. The melt's height is fixed by an assumed volume for each oxide, which the added thickness mostly repeats.", "note": "This is one small glass. Its step scatters from glass to glass by 0.6 to 1.2 V, depending on the layer, so only the mean of many is a prediction. A state's shares are as our DFT code divides it among the atoms, and another division would give other shares.", "caution": "Some of these results are doubtful; see the notes after them.", "zero_of_the_shifts": "The blank only adds HfO₂ to HfO₂, which should shift nothing, yet its vacuum step lies 0.41 ± 0.05 V from that of the stack with no layer, for an unknown cause. So the zero of these shifts is unsure by about that much, and those from the blank were mostly more negative than the measured ones. This layer's mean shift is negative from the blank and positive from the stack with no layer, so the calculation doesn't show which way it moves a threshold.", "threshold_shift_of_all_cells_V": {"mean": -0.375, "standard_error": 0.075, "cells": 128, "mean_from_the_stack_with_no_layer": 0.035}, "r2SCAN": {"vacuum_step_hafnia_less_silica_eV": -2.222, "slab_gap_eV": 3.611, "highest_filled_state_shares": {"Si": 0.03, "O": 0.94, "Hf": 0.0, "Be": 0.02, "Ho": 0.01}, "lowest_empty_state_shares": {"Si": 0.0, "O": 0.42, "Hf": 0.58, "Be": 0.0, "Ho": 0.01}, "threshold_shift_V": 0.287, "largest_force_left_eV_per_angstrom": 0.095, "dopants": {"Be": {"effective_coordination_number": 3.38, "oxygen_bond_angstrom": 1.594, "share_of_its_oxygens_on_Si": 0.5, "share_of_its_oxygens_on_Hf": 0.5}, "Ho": {"effective_coordination_number": 5.38, "oxygen_bond_angstrom": 2.27, "share_of_its_oxygens_on_Si": 0.52, "share_of_its_oxygens_on_Hf": 0.4}}, "Si_O_Si_bridges": 39, "oxygens_on_one_Si": 18, "O_O_bonds": 0}, "structure_from_the_learned_potentials": {"cell_angstrom": [10.5, 10.5, 29.0], "elements": "Si O Si Si Si O O Si O O Si O O O O O Si O Si O O O O Si O Si Si O O O O Si O O O Si Si Si O O O Si Si Si Si O Si O O O O O O Si O O Si O O O O O O O O O Si O O Si O O Hf Hf O O O O Hf O Hf O O O O O O O Hf O O O O Hf Hf O O O Hf Hf O O Hf Hf O O O Hf O O O O O O O Hf Hf O Hf O O O O O O O O Hf O Hf O Hf Hf O O Hf O Hf O Hf O Hf Hf O Be Be Ho O Ho Be O O Ho O O O O Ho Ho O Be Be Ho O O O Be O O O O", "tags": "000101000001100001110101011000110100001110110110101011000011010011101011212221211122111211212222122122212211221122212211112211121211211221221111111111111111111111111111111", "positions_angstrom": [[4.517, 4.554, 6.02], [3.075, 4.313, 6.713], [4.161, 9.939, 6.037], [8.212, 3.256, 13.981], [8.043, 7.101, 6.103], [4.323, 0.811, 10.028], [4.951, 3.144, 5.364], [3.866, 0.668, 8.518], [1.1, 3.578, 8.38], [8.564, 9.489, 8.469], [5.426, 1.963, 6.38], [9.783, 9.994, 10.904], [9.836, 3.584, 10.314], [9.339, 2.092, 8.108], [1.422, 2.11, 6.273], [8.844, 5.83, 5.506], [1.598, 0.598, 6.853], [7.187, 2.159, 13.451], [5.887, 1.248, 13.715], [9.704, 7.54, 9.919], [9.036, 8.365, 6.165], [5.131, 3.385, 10.506], [6.899, 2.22, 6.946], [10.21, 9.306, 15.04], [2.257, 0.732, 8.332], [5.12, 4.999, 10.753], [8.869, 8.91, 9.996], [7.51, 6.721, 7.6], [4.508, 1.939, 7.734], [8.569, 0.456, 6.211], [1.155, 8.238, 11.558], [0.487, 9.641, 11.944], [5.689, 4.797, 7.127], [10.387, 5.776, 11.808], [2.621, 10.382, 5.818], [6.006, 6.187, 7.899], [9.541, 4.578, 6.222], [8.461, 1.982, 6.727], [3.699, 5.72, 11.219], [5.766, 5.818, 9.494], [1.362, 0.532, 12.146], [9.264, 9.726, 7.001], [4.426, 2.025, 11.084], [4.319, 6.217, 12.69], [1.624, 3.633, 6.827], [6.344, 10.226, 14.07], [1.862, 1.99, 12.604], [5.227, 0.574, 5.566], [5.737, 5.266, 12.31], [0.638, 4.596, 5.962], [2.966, 2.51, 11.559], [5.017, 7.252, 7.178], [2.345, 2.141, 14.156], [5.554, 7.627, 16.534], [9.304, 4.631, 7.855], [4.519, 5.859, 5.029], [5.155, 7.275, 5.552], [0.322, 10.137, 7.046], [9.413, 2.48, 14.78], [6.154, 6.319, 15.84], [6.736, 7.377, 5.168], [3.624, 5.585, 14.03], [4.384, 8.617, 5.131], [4.37, 9.854, 7.677], [0.025, 7.889, 15.766], [7.491, 8.748, 10.831], [10.1, 4.165, 11.78], [8.979, 3.137, 5.705], [10.314, 5.43, 14.377], [10.008, 3.449, 8.74], [5.136, 1.259, 12.298], [8.744, 3.998, 12.646], [3.709, 2.892, 22.451], [2.146, 6.574, 19.741], [8.952, 1.481, 21.966], [3.711, 1.52, 23.925], [1.962, 4.01, 22.149], [3.746, 7.822, 20.217], [0.21, 2.895, 22.446], [7.227, 2.62, 20.319], [5.352, 1.176, 19.888], [0.503, 2.251, 16.791], [5.458, 1.481, 21.965], [3.707, 6.78, 23.896], [1.741, 8.017, 18.128], [0.203, 7.854, 20.284], [7.205, 0.08, 20.014], [1.964, 9.267, 22.137], [5.387, 6.433, 19.876], [1.949, 3.033, 18.684], [7.21, 4.34, 23.969], [3.729, 5.261, 20.141], [3.706, 4.338, 23.971], [0.213, 8.15, 22.417], [5.458, 5.488, 23.535], [8.958, 4.007, 22.154], [6.701, 8.804, 16.358], [3.716, 9.576, 23.955], [8.962, 0.225, 23.543], [9.227, 1.182, 16.407], [5.458, 4.008, 22.159], [0.212, 4.34, 23.964], [7.212, 8.146, 22.421], [3.75, 3.934, 18.404], [0.209, 6.78, 23.889], [5.455, 6.735, 21.943], [3.862, 2.627, 20.243], [9.003, 6.445, 19.794], [5.467, 9.264, 22.14], [1.962, 6.74, 21.939], [0.315, 5.401, 19.634], [2.776, 5.687, 17.962], [7.207, 1.522, 23.926], [0.214, 9.578, 23.955], [0.212, 1.521, 23.916], [8.942, 1.236, 19.898], [3.714, 8.147, 22.419], [7.207, 6.78, 23.898], [7.186, 3.906, 18.753], [7.242, 5.35, 20.169], [5.667, 7.665, 18.21], [0.026, 2.631, 20.238], [8.954, 6.736, 21.94], [7.216, 9.577, 23.96], [8.711, 5.1, 18.09], [0.555, 4.997, 16.742], [0.118, 0.066, 20.217], [1.961, 5.488, 23.528], [7.162, 1.025, 16.29], [7.207, 2.894, 22.452], [8.797, 2.512, 18.159], [7.223, 9.106, 18.586], [8.959, 5.488, 23.53], [5.579, 10.451, 18.099], [7.193, 7.897, 20.246], [5.465, 0.226, 23.544], [1.966, 1.484, 21.964], [0.074, 3.82, 18.297], [8.962, 9.265, 22.138], [1.965, 0.226, 23.541], [3.589, 3.577, 16.314], [1.907, 1.385, 19.876], [0.133, 9.165, 18.737], [8.462, 7.06, 13.689], [7.13, 10.073, 15.467], [0.23, 7.165, 10.944], [1.969, 6.723, 16.251], [9.004, 10.398, 18.145], [3.485, 9.633, 17.827], [6.017, 1.211, 17.255], [0.714, 3.218, 12.556], [0.467, 10.48, 15.898], [5.219, 4.413, 15.05], [3.594, 0.171, 19.815], [7.536, 4.266, 15.046], [3.095, 0.849, 16.432], [3.984, 7.971, 16.276], [6.887, 8.345, 12.769], [0.877, 3.624, 15.007], [8.946, 7.863, 18.309], [1.543, 0.905, 16.737], [3.518, 2.012, 15.465], [8.737, 6.194, 15.729], [5.634, 2.432, 18.174], [4.998, 2.063, 14.807], [4.845, 7.698, 12.864], [9.679, 6.22, 13.216], [10.449, 9.373, 13.477], [5.554, 4.984, 18.287], [1.501, 0.179, 18.213], [8.718, 9.923, 15.292]]}, "structure_after_r2SCAN": {"cell_angstrom": [10.5, 10.5, 29.0], "elements": "Si O Si Si Si O O Si O O Si O O O O O Si O Si O O O O Si O Si Si O O O O Si O O O Si Si Si O O O Si Si Si Si O Si O O O O O O Si O O Si O O O O O O O O O Si O O Si O O Hf Hf O O O O Hf O Hf O O O O O O O Hf O O O O Hf Hf O O O Hf Hf O O Hf Hf O O O Hf O O O O O O O Hf Hf O Hf O O O O O O O O Hf O Hf O Hf Hf O O Hf O Hf O Hf O Hf Hf O Be Be Ho O Ho Be O O Ho O O O O Ho Ho O Be Be Ho O O O Be O O O O", "tags": "000101000001100001110101011000110100001110110110101011000011010011101011212221211122111211212222122122212211221122212211112211121211211221221111111111111111111111111111111", "positions_angstrom": [[4.517, 4.554, 6.02], [3.075, 4.313, 6.713], [4.161, 9.939, 6.037], [8.263, 3.524, 13.854], [8.043, 7.101, 6.103], [4.332, 0.855, 10.026], [4.951, 3.144, 5.364], [3.866, 0.668, 8.518], [1.1, 3.578, 8.38], [8.564, 9.489, 8.469], [5.426, 1.963, 6.38], [9.929, 10.132, 10.75], [9.818, 3.627, 10.302], [9.339, 2.092, 8.108], [1.422, 2.11, 6.273], [8.844, 5.83, 5.506], [1.598, 0.598, 6.853], [7.279, 2.412, 13.257], [5.984, 1.506, 13.585], [9.771, 7.641, 9.913], [9.036, 8.365, 6.165], [5.12, 3.515, 10.39], [6.899, 2.22, 6.946], [10.321, 9.51, 14.818], [2.257, 0.732, 8.332], [5.047, 5.1, 10.728], [8.948, 9.011, 9.985], [7.51, 6.721, 7.6], [4.508, 1.939, 7.734], [8.569, 0.456, 6.211], [1.365, 8.407, 11.344], [0.646, 9.778, 11.764], [5.689, 4.797, 7.127], [10.546, 5.926, 11.684], [2.621, 10.382, 5.818], [6.006, 6.187, 7.899], [9.541, 4.578, 6.222], [8.461, 1.982, 6.727], [3.639, 5.896, 11.113], [5.776, 5.905, 9.513], [1.462, 0.687, 12.04], [9.264, 9.726, 7.001], [4.414, 2.162, 10.966], [4.195, 6.436, 12.587], [1.624, 3.633, 6.827], [6.423, 10.473, 13.892], [1.917, 2.167, 12.457], [5.227, 0.574, 5.566], [5.516, 5.272, 12.379], [0.638, 4.596, 5.962], [2.941, 2.697, 11.343], [5.017, 7.252, 7.178], [2.479, 2.374, 13.969], [5.618, 7.892, 16.248], [9.304, 4.631, 7.855], [4.519, 5.859, 5.029], [5.155, 7.275, 5.552], [0.322, 10.137, 7.046], [9.503, 2.78, 14.608], [6.149, 6.573, 15.53], [6.736, 7.377, 5.168], [3.454, 5.95, 13.968], [4.384, 8.617, 5.131], [4.37, 9.854, 7.677], [0.116, 8.129, 15.613], [7.606, 8.923, 10.876], [10.168, 4.342, 11.682], [8.979, 3.137, 5.705], [10.411, 5.664, 14.246], [10.008, 3.449, 8.74], [5.106, 1.531, 12.252], [8.801, 4.337, 12.557], [3.796, 3.125, 22.14], [2.242, 6.822, 19.42], [9.039, 1.714, 21.654], [3.798, 1.753, 23.614], [2.048, 4.243, 21.838], [3.839, 8.066, 19.916], [0.297, 3.128, 22.135], [7.303, 2.862, 20.008], [5.446, 1.426, 19.566], [0.626, 2.482, 16.551], [5.544, 1.714, 21.654], [3.793, 7.013, 23.585], [1.852, 8.263, 17.836], [0.278, 8.1, 19.978], [7.285, 0.32, 19.708], [2.051, 9.5, 21.826], [5.466, 6.662, 19.566], [2.051, 3.296, 18.433], [7.296, 4.574, 23.658], [3.802, 5.499, 19.846], [3.792, 4.571, 23.66], [0.299, 8.383, 22.106], [5.544, 5.721, 23.224], [9.044, 4.24, 21.843], [6.825, 9.014, 16.076], [3.802, 9.809, 23.644], [9.049, 0.458, 23.232], [9.343, 1.416, 16.149], [5.544, 4.241, 21.848], [0.298, 4.573, 23.653], [7.299, 8.38, 22.11], [3.84, 4.182, 18.095], [0.295, 7.013, 23.578], [5.542, 6.968, 21.632], [3.974, 2.872, 19.941], [9.082, 6.686, 19.489], [5.553, 9.498, 21.829], [2.048, 6.973, 21.628], [0.411, 5.652, 19.354], [2.952, 5.988, 17.649], [7.293, 1.755, 23.615], [0.3, 9.811, 23.644], [0.298, 1.754, 23.605], [9.03, 1.461, 19.595], [3.8, 8.38, 22.108], [7.293, 7.013, 23.586], [7.272, 4.144, 18.435], [7.334, 5.582, 19.858], [5.745, 7.909, 17.917], [0.109, 2.867, 19.938], [9.04, 6.969, 21.629], [7.303, 9.81, 23.649], [8.817, 5.336, 17.796], [0.738, 5.237, 16.534], [0.209, 0.299, 19.919], [2.047, 5.721, 23.217], [7.294, 1.237, 16.056], [7.293, 3.127, 22.141], [8.894, 2.746, 17.871], [7.309, 9.351, 18.282], [9.046, 5.721, 23.219], [5.648, 10.693, 17.784], [7.286, 8.138, 19.938], [5.551, 0.459, 23.233], [2.052, 1.717, 21.652], [0.169, 4.055, 18.044], [9.048, 9.498, 21.827], [2.051, 0.459, 23.23], [3.618, 3.85, 16.018], [1.998, 1.616, 19.574], [0.228, 9.381, 18.426], [8.52, 7.226, 13.545], [7.264, 10.313, 15.241], [0.396, 7.309, 10.834], [2.116, 6.953, 15.919], [9.104, 10.62, 17.868], [3.56, 9.876, 17.553], [6.064, 1.462, 16.914], [0.745, 3.371, 12.471], [0.587, 10.728, 15.605], [5.272, 4.698, 14.754], [3.681, 0.418, 19.522], [7.565, 4.502, 14.931], [3.203, 1.112, 16.22], [4.07, 8.294, 15.987], [6.932, 8.532, 12.753], [1.029, 3.872, 14.827], [9.021, 8.078, 17.99], [1.647, 1.146, 16.474], [3.621, 2.28, 15.262], [8.893, 6.442, 15.583], [5.713, 2.683, 17.849], [5.154, 2.314, 14.733], [4.91, 7.841, 12.659], [9.719, 6.364, 13.059], [10.595, 9.43, 13.267], [5.643, 5.228, 17.997], [1.586, 0.408, 17.928], [8.835, 10.153, 15.01]]}, "notes_on_the_results": {"known_limit": "Where our DFT code holds a lanthanide's 4f shell in the core, it uses pslibrary's PAW files with an added f projector. That projector was set by agreement with VASP, so a repeat in VASP isn't wholly independent. "}, "run_times": ["melt and quench of 2 cells with the learned potential PET-MAD, 64 runs (171 atoms): 2,297 to 5,352 s each on 4 vCPUs (AMD EPYC, Intel Xeon).", "r²SCAN relaxation in our DFT code, 128 runs (171 atoms): 134 to 730 s each on 16 vCPUs (AMD EPYC, Intel Xeon).", "HSE06 single point in our DFT code, 4 runs (171 atoms): 404 to 484 s each on 16 vCPUs (AMD EPYC)."]}